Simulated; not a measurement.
{"formula": "SrFe2AmO6", "space_group": "Pmn2_1", "property": "orbital make-up of the electronic states", "method": {"name": "r²SCAN+U (U = 2.5 eV on Fe), with Löwdin's projections of the states", "program": "our DFT code", "known_error": "In our tests on eleven compounds of Cr to Ni, VASP's U, which acts on other orbitals than our DFT code's, gave the d states 1 to 9 points more of the valence edge, in one made the lowest empty state another band's, and moved the d states' centre up by up to 0.4 eV and the anion's p down by up to 0.6 in the five where those were compared, while another choice of orbitals often changes a share by 10 to 60% of itself."}, "notes": ["Our DFT code projects the states on free atoms' orbitals, made orthogonal by Löwdin's method, and our own script averages over energy, so counts and shares are approximate.", "A shell's centre is the mean energy of the middle 80% of its filled states, over all its element's atoms, and its marks are the means around their 10% and 90% points. Its count includes its share of the bonds, so a formally empty shell has one too.", "What a shell has below the lowest energy that is counted, as in the 2s bands of N, O and F, is left out, so its count can be short.", "Energies are from the valence-band top, and states are counted down to −12 eV. A shell may have gaps between its marks, so its centre is a mean and needn't be a level. Weight in a distant band can pull a mark far out, and the centre too.", "The U lowers the filled states of the shell that it acts on and raises the empty ones, so these figures depend on its size.", "In reality the 5f states of Am are much changed by spin–orbit coupling and by correlation, which are left out, so their figures are only a rough guide.", "The shares of the highest filled and the lowest empty state are means over any states that are degenerate with them. Those within 0.3 eV can differ, since a flatter band nearby can outweigh that state.", "The rest of the states lies in shells that aren't named, such as most elements' outer s, or in no orbital, as between the atoms. Most metals' empty p shells aren't projected on, so their neighbours' counts and shares take in part of that weight.", "The empty d shell of Sr is projected on for the shares, and not for the counts.", "The d shells of Sr and Am are wide enough to take in part of the neighbours' states, so their weight in the filled states can be too high.", "The remaining notes are on the crystal's structure and ground state.", "Nearly all the compounds of Am from which the hull is built are copies of like elements' compounds, so a missing competing phase is likelier than usual.", "A partly filled 5f shell has several states in r²SCAN, and a calculation can end in one that is up to 0.1 eV per atom above the lowest, with another gap and another ranking of the magnetic orders. In our tests against measurement, r²SCAN bound trivalent americium too weakly, by about 0.8 eV for each Am atom, and tetravalent by 0.4. So it can make americium divalent where it really isn't.", "The ground state's moments on americium are the spins alone, without the orbital moments that spin–orbit coupling brings. In trivalent americium, the usual kind, the orbital moment cancels the spin, so americium may really have no moment.", "r²SCAN puts the filled 5f levels of americium too high and the empty ones too low, so the real gap may be much wider than r²SCAN's, as it was by 1.5 to 2 eV in our tests of three dioxides.", "r²SCAN+U can choose the wrong magnetic order, or give one to a crystal that really has none."], "structure": {"cell": {"a": 7.745, "b": 5.577, "c": 5.476}, "sites": [["Sr", "2a", 0, 0.2284, 0], ["Fe", "4b", 0.2503, 0.7562, 0.0037], ["Am", "2a", 0, 0.7079, 0.4933], ["O", "2a", 0, 0.277, 0.4772], ["O", "2a", 0, 0.7846, 0.0884], ["O", "4b", 0.2021, 0.9258, 0.6832], ["O", "4b", 0.2473, 0.4466, 0.8102]], "relaxed_in": "r²SCAN+U (U = 2.5 eV on Fe)", "starting_structure": "a guess, made by putting other elements into another crystal's structure, with its cell estimated from like compounds, by learned potentials and a fit to DFT's volumes"}, "values": {"filled_shells": {"Fe 3d": {"electrons_per_atom": 5.7, "centre_eV": -5.56, "lower_mark_eV": -6.7, "upper_mark_eV": -1.6}, "Am 6d": {"electrons_per_atom": 1.3, "centre_eV": -3.54, "lower_mark_eV": -5.8, "upper_mark_eV": -1.6}, "Am 5f": {"electrons_per_atom": 5.9, "centre_eV": -1.23, "lower_mark_eV": -2.8, "upper_mark_eV": -0.3}, "O 2p": {"electrons_per_atom": 5.0, "centre_eV": -2.64, "lower_mark_eV": -5.3, "upper_mark_eV": -0.8}}, "shares_within_0.3_eV_of_the_valence_band_top_percent": {"O 2p": 46, "Am 5f": 43, "Fe 3d": 8, "Am 6d": 1, "the rest": 3}, "shares_within_0.3_eV_of_the_conduction_band_bottom_percent": {"Am 5f": 69, "O 2p": 24, "Fe 3d": 3, "Am 6d": 1, "the rest": 3}, "shares_of_the_highest_filled_state_percent": {"O 2p": 59, "Am 5f": 26, "Fe 3d": 11, "Am 6d": 1, "the rest": 3}, "shares_of_the_lowest_empty_state_percent": {"Am 5f": 72, "O 2p": 23, "Fe 3d": 1, "Am 6d": 1, "the rest": 3}, "other_spins_edge_below_the_valence_band_top_eV": 0.12, "other_spins_edge_above_the_conduction_band_bottom_eV": 1.9, "top_and_bottom_have_opposite_spins": false}, "ground_state": {"method": "r²SCAN+U", "program": "our DFT code", "energy_above_hull_meV_per_atom": 43, "magnetic_order": "ferrimagnetic"}, "run_times": {"this_property": ["Our DFT code, r²SCAN+U single point with density of states, 2 runs (20 atoms, 144 k-points, 700-point k-mesh for the density of states, spin-polarised): 2.1 to 6.1 min each on 16 vCPUs.", "Of these, the runs added for the analysis of the shells (methods run: r²SCAN+U) used 34 vCPU-minutes.", "Of these, the runs added for the analysis of the band edges (methods run: r²SCAN+U) used 98 vCPU-minutes.", "A calculation may also rest on runs that weren't added for it."]}}